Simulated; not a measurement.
{"property": "capture of carriers at a defect's level", "host": "β-Ga₂O₃", "formula": "Ga2O3", "space_group": "C2/m", "defect": "C on a site of O next to Sn on a site of Ga", "symbol": "C_O–Sn_Ga", "level": "(+3/+2)", "lies_on": "site 1 of O's 3 kinds (3 Ga at a mean 1.91 Å in the crystal) and site 2 of Ga's 2 kinds (6 O at a mean 2.00 Å in the crystal)", "series": ["Capture at the levels of C_O–Sn_Ga in β-Ga₂O₃", "Capture at the (+3/+2) level of C_O in β-Ga₂O₃, alone and with a neighbouring defect", "Capture at the (+3/+2) level of Sn_Ga in β-Ga₂O₃, alone and with a neighbouring defect"], "method": "Every value is calculated by DFT, and not measured, in our plane-wave PAW DFT code. Each is under its method's name: the screened hybrid HSE06; DD-r²SCAN, which is r²SCAN with a share of 1/ε∞ = 0.265 of unscreened exact exchange; the middle-range hybrid HISS; or plain r²SCAN, whose gap is too narrow. The cell has 170 sites, on r²SCAN's lattice, with one mean-value k-point and smooth cutoffs centred on 510 eV (HSE06 and HISS) and 540 eV (DD-r²SCAN and r²SCAN). Each charge's start came from a search of many sites, shapes and spins in r²SCAN and HSE06, on an earlier build. HSE06 relaxed those starts. To find two states that a downhill path joins, one charge's structure is then given the other charge and relaxed. Each method relaxed both states at those spins, and followed each along the line through the minima, with closed shells kept unpolarised. Lower electronic states were searched for at both minima's structures, and not at the other points. The points take a looser SCF tolerance than the default, which moved a test's energy by under 0.2 meV. Where the carrier leaves its orbital on the defect, the difference of the two curves is extended as a straight line. Levels have Kumagai and Oba's correction (Phys. Rev. B 89, 195205), and count from that method's own band edges. The ions beyond the cell are added, as a second vibration that a point charge displaces, to the relaxation energies, Huang–Rhys factors, light, barriers and cross-sections. Cross-sections follow Alkauskas, Yan and Van de Walle (Phys. Rev. B 90, 075202), on each method's anharmonic curves. All take HSE06's electron–phonon coupling with the bands within 26 meV of the edge, uncorrected for the cell's charge, and a point charge's Sommerfeld factor at HSE06's harmonic mean mass. That analysis is by our own code. There is no spin–orbit coupling, dispersion term, vibrational entropy or narrowing of the gap by vibrations.", "lab_check": {"result": "This kind missed most of the marks that were set before it was compared with measurements. Only its levels passed. The figures are HSE06's, mostly for Si, Ge and GaN, and no gate oxide or silicon nitride was checked.", "levels": "Passed in HSE06 and DD-r²SCAN, and missed in the other two. 55 of 57 were found, and missed by 0.13 eV on average (10% of the gap), and by up to 0.67. DD-r²SCAN's missed by 0.13, HISS's by 0.18 and r²SCAN's by 0.28. Differences within a host missed by 0.14 eV, which is 90% of their mean size, though those over 0.2 eV had the right sign in 93% of pairs. The only three in oxides (Ga₂O₃ and ZnO) were all about 0.4 eV too shallow (34 to 71% of their depth). HSE06's gaps of GaN and AlN are 8% too narrow, and the other hybrids' 5 to 16% too wide. Oxides' gaps may be further off.", "relaxation_energies": "Missed. 20 were too large by 0.17 eV on average (53% of the measured mean), as an offset and not a factor, and the other hybrids' were larger still. In GaN about 0.07 eV of that comes from how the measured ones are defined. Changes within a host were good to 28%, and those over 0.1 eV had the right sign in 96% of pairs. Ten phonon energies were 37% too low, largely as they leave out the ions beyond the cell.", "light": "Missed. All 16 energies were too low, by 0.45 eV on average (17%; DD-r²SCAN's missed by 12% and HISS's by 11%) and by up to 1.3 in ZnO, though changes over 0.2 eV within a host all had the right sign. Ten widths in GaN were within 11% on average, but their order was unreliable.", "cross_sections": "Missed badly. 30 of 44 got a value. The 16 that release under three times their relaxation energy were off by a median factor of 10, and by up to 10⁵. The other 14 were off by a median factor of about 6,000, and by up to 10¹⁰ or more, nearly all too low, as were all 7 at attractive centres.", "barriers": "Missed. The cross-sections' own had a value for only 11, which missed by 0.02 eV on average, or as much as their size. Of the 16 classical barriers on the curves, 8 were under 0.1 eV, and the rest were 0.12 to 2.3 eV. So a high barrier or a small cross-section here doesn't show that the real capture is slow."}, "known_error": "A random sample, of 69 levels of 25 defects, was repeated in HSE06 in a cell about twice as large, at one k-point. In gaps over 2 eV the levels moved by 0.3% of the gap on average, the relaxation energies by 1.5% of their mean and the barriers by 5% of theirs. In narrower gaps those were 1.3%, 7% and 27%, the last mostly in a few cases. Cross-sections typically moved under twofold, but at worst by over 10⁵ (in Ge). By the later, fuller set of those repeats, about one in nine distances between the minima, and one in seven Huang–Rhys factors, moved by 10% or more. Searching 26 crossings in all coordinates changed their barriers by about 20% of their mean, and lowered 5 by over 0.1 eV. In a small cell, VASP's HSE06 repeated 172 sums of the two relaxation energies to 0.3% of their mean in the wider gaps, and to 0.5% in the narrower. In one more it ended in another electronic state, and was 55% higher. A barrier that rests on an extended curve is rough. Searching 61 defects again, with three times the random moves, found a lower state at 7 of their 183 stable charges (4%).", "definitions": "Q is the mass-weighted distance along the straight line from the higher charge's minimum (x = 0) to the lower's (x = 1). A charge's relaxation energy is its energy at the other's structure above its own minimum. Its phonon energy is from the cell's curvature along Q about that minimum, and its Huang–Rhys factor counts the phonons in its relaxation. A barrier on the curves is the least classical energy at which the two states meet, with the carrier at its band's edge. Tunnelling or a crossing off the line can make a real activation energy far lower, and a repulsive centre's field adds to it. Marcus's is (released − λ)²/4λ, for the mean relaxation energy λ, where the two are within twofold. A capture is inverted if it releases more than the final charge's relaxation energy. Light's energies are vertical ones, between the level and that band's edge. They're given where they lie in the gap and both charges keep the carrier on the defect, and don't show that it glows. A width is at half height, for a Gaussian. It takes one vibration along the line for all those in the cell, and so is narrower than they would give wherever soft and stiff ones both take part. A cross-section is for direct capture by many phonons alone, into one final structure, and is the coefficient over √(3kT/m), with the density-of-states mass. It leaves out capture through excited or hydrogen-like states, other vibrations, Auger capture and light, so a real one can be far larger. The carrier is taken to be in its band, though many oxides trap holes by themselves. A host's atom between the sites, with an empty site beside it, has sometimes just swung aside by about 1 Å, with its bonds whole. A small v is a vacancy.", "notes_with_values_in_HSE06_unless_they_name_another_method": ["In this host HSE06 traps a hole with no defect, about 0.24 eV from its band's edge. So a defect binds one only by as much as its level is deeper than that.", "Some of these results are doubtful; see the notes after them."], "band_gap_eV": {"HSE06": 4.21, "DD-r²SCAN": 5.54, "HISS": 5.39, "r²SCAN": 3.02}, "level_above_valence_band_eV": {"HSE06": 2.19, "DD-r²SCAN": 2.81, "HISS": 2.83, "r²SCAN": 1.25}, "distance_between_the_minima_u½Å": {"HSE06": 2.81, "DD-r²SCAN": 2.84, "HISS": 2.89, "r²SCAN": 2.75}, "longest_move_of_an_atom_Å": {"HSE06": 0.17, "DD-r²SCAN": 0.16, "HISS": 0.18, "r²SCAN": 0.17}, "part_of_each_relaxation_energy_from_ions_beyond_the_cell_eV": 0.3, "states": [{"charge": 3, "net_spin_μB": 0, "structure_in_HSE06": "One C lies 0.99 Å from a 3-fold site of O, with 1 O at 1.26 Å, 1 Ga at 1.99 Å and 1 Sn at 2.19 Å. One Sn lies on a 6-fold site of Ga, with 5 O at 2.01 to 2.11 Å and 1 C at 2.19 Å. Those two atoms are 2.19 Å apart. Of the host's other atoms, these have drawn apart: Ga–O from 1.94 to 3.13 Å.", "relaxation_energy_eV": {"HSE06": 1.32, "DD-r²SCAN": 1.4, "HISS": 1.44, "r²SCAN": 1.22}, "phonon_energy_meV": {"HSE06": 34, "DD-r²SCAN": 35, "HISS": 35, "r²SCAN": 33}, "Huang_Rhys_factor": {"HSE06": 34.0, "DD-r²SCAN": 35.0, "HISS": 36.0, "r²SCAN": 31.0}}, {"charge": 2, "net_spin_μB": 1, "structure_in_HSE06": "One C lies 0.85 Å from a 3-fold site of O, with 1 O at 1.39 Å, 1 Ga at 1.93 Å and 1 Sn at 2.13 Å. One Sn lies on a 6-fold site of Ga, with 5 O at 2.03 to 2.14 Å and 1 C at 2.13 Å. Those two atoms are 2.13 Å apart. Of the host's other atoms, these have drawn apart: Ga–O from 1.94 to 3.08 Å.", "relaxation_energy_eV": {"HSE06": 1.28, "DD-r²SCAN": 1.35, "HISS": 1.38, "r²SCAN": 1.21}, "phonon_energy_meV": {"HSE06": 32, "DD-r²SCAN": 33, "HISS": 33, "r²SCAN": 32}, "Huang_Rhys_factor": {"HSE06": 34.0, "DD-r²SCAN": 36.0, "HISS": 36.0, "r²SCAN": 32.0}}], "electron_capture": {"reaction": "C_O–Sn_Ga(+3) + e⁻ → C_O–Sn_Ga(+2)", "centre": "attractive", "energy_released_eV": {"HSE06": 2.01, "DD-r²SCAN": 2.73, "HISS": 2.56, "r²SCAN": 1.77}, "barrier_rests_on_an_extended_curve_in": "HSE06, DD-r²SCAN, HISS and r²SCAN", "barrier_on_the_curves_eV": {"r²SCAN": 0.07}, "Marcus's_barrier_eV": {"HSE06": 0.1, "DD-r²SCAN": 0.33, "HISS": 0.23, "r²SCAN": 0.06}, "emitted_light_eV": {"HSE06": 0.74, "DD-r²SCAN": 1.38, "HISS": 1.17, "r²SCAN": 0.56}, "its_width_at_0_K_eV": {"HSE06": 0.54, "DD-r²SCAN": 0.56, "HISS": 0.56}, "absorbed_light_that_frees_the_carrier_eV": {"HSE06": 3.34, "DD-r²SCAN": 4.14, "HISS": 3.99, "r²SCAN": 2.99}, "doubts_on_the_cross_section": "An attractive centre often captures much faster through its hydrogen-like states.", "direct_multiphonon_cross_section_at_300_K_cm²": {"HSE06": 9.7e-16, "DD-r²SCAN": 1.1e-18, "HISS": 1.8e-17, "r²SCAN": 2.9e-15}, "its_range_among_the_hybrids_in_decades": 2.9, "in_HSE06": {"coupling_eV_per_u½Å": 0.0095, "coupling_taken_at": "C_O–Sn_Ga(+2)", "Sommerfeld_factor_at_300_K": 23.0, "coefficient_at_300_K_cm³_per_s": 2.2e-08, "cross_section_cm²": {"150 K": 9.2e-16, "450 K": 1.2e-15}, "its_activation_energy_near_300_K_eV": 0.01}}, "hole_capture": {"reaction": "C_O–Sn_Ga(+2) + h⁺ → C_O–Sn_Ga(+3)", "centre": "repulsive", "energy_released_eV": {"HSE06": 2.19, "DD-r²SCAN": 2.81, "HISS": 2.83, "r²SCAN": 1.25}, "barrier_on_the_curves_eV": {"r²SCAN": 0.0}, "Marcus's_barrier_eV": {"HSE06": 0.15, "DD-r²SCAN": 0.37, "HISS": 0.36, "r²SCAN": 0.0}, "emitted_light_eV": {"HSE06": 0.87, "DD-r²SCAN": 1.4, "HISS": 1.4}, "its_width_at_0_K_eV": {"HSE06": 0.56, "DD-r²SCAN": 0.57, "HISS": 0.58}, "absorbed_light_that_frees_the_carrier_eV": {"HSE06": 3.47, "DD-r²SCAN": 4.16, "HISS": 4.22, "r²SCAN": 2.46}, "doubts_on_the_cross_section": "A point charge overstates the repulsion of so heavy or weakly screened a carrier.", "direct_multiphonon_cross_section_at_300_K_cm²": {"HSE06": "under 1e-24", "DD-r²SCAN": "under 1e-24", "HISS": "under 1e-24", "r²SCAN": 6.8e-24}, "in_HSE06": {"coupling_eV_per_u½Å": 0.0087, "coupling_taken_at": "C_O–Sn_Ga(+3)", "Sommerfeld_factor_at_300_K": 2.8e-09}}, "agreement_between_methods": {"the_level_lies": {"in the gap's upper half": "HSE06, DD-r²SCAN and HISS", "in the gap's lower half": "r²SCAN"}, "the_lower_barrier_on_the_curves_is": {"neither, within 0.05 eV or both too high": "HSE06 and DD-r²SCAN", "the electron's": "HISS", "the hole's": "r²SCAN"}, "the_electron's_capture_is": {"inverted": "HSE06, DD-r²SCAN, HISS and r²SCAN"}, "the_hole's_capture_is": {"inverted": "HSE06, DD-r²SCAN, HISS and r²SCAN"}, "range_of_λ_among_the_hybrids_as_percent_of_its_mean": 8}, "atoms_in_HSE06": {"orbital_that_takes_the_carrier": "By Löwdin's projections at x = 0.5 and one k-point, which can make like atoms differ, it has 58% on C1 (mostly p) and 18% on O1 (mostly p), and 1% on the half of the atoms that is furthest from the defect.", "bonds_and_near_distances_that_change_most_Å_from_+3_to_+2": ["O1–Ga3 2.442 → 2.221", "Ga4–O7 2.330 → 2.148", "O1–C1 1.257 → 1.387", "Ga2–O1 2.033 → 1.922", "C1–Sn1 2.195 → 2.128", "Ga1–C1 1.993 → 1.932"], "columns": "atom | place at x = 0, in Å from the defect's middle | move to x = 1, in Å | moments at x = 0 and 1, in μB | Bader charges likewise", "nearest_atoms": ["C1 | 0.49 0.48 -0.85 | -0.03 0.16 0.06 | 0.00 0.54 | 0.24 -0.32", "Sn1 | -0.49 -0.48 0.85 | 0.04 0.01 -0.08 | 0.00 0.05 | 2.43 2.39", "O1 | 1.68 0.12 -1.06 | 0.05 0.04 -0.06 | 0.00 0.16 | -1.26 -1.25", "Ga1 | -0.59 1.08 -2.41 | -0.01 -0.01 0.08 | 0.00 0.05 | 1.83 1.81", "O2 | -2.45 -0.43 0.38 | 0.01 -0.01 0.00 | 0.00 0.00 | -1.33 -1.34", "O3 | -0.66 -1.97 2.24 | 0.01 0.02 -0.03 | 0.00 0.00 | -1.33 -1.34", "O4 | -0.15 -2.08 -0.42 | 0.01 -0.04 0.00 | 0.00 0.02 | -1.33 -1.33", "O5 | -0.68 1.14 2.18 | 0.03 0.00 -0.01 | 0.00 0.00 | -1.34 -1.34", "O6 | 1.46 -0.47 1.66 | 0.03 0.01 -0.01 | 0.00 0.00 | -1.34 -1.35", "Ga2 | 2.87 -0.39 0.51 | -0.05 0.04 -0.13 | 0.00 0.01 | 1.97 1.97", "O7 | 1.34 2.49 1.36 | 0.05 0.10 0.09 | 0.00 0.03 | -1.33 -1.34", "Ga3 | 2.67 1.26 -2.97 | -0.07 -0.03 0.12 | 0.00 0.01 | 2.03 2.04", "Ga4 | 1.25 4.21 2.93 | 0.01 -0.04 -0.03 | 0.00 0.00 | 2.05 2.05"]}, "curves_in_HSE06": {"columns": "x | Q in u½Å | the cell's energy in eV above its own minimum, of C_O–Sn_Ga(+3) | of C_O–Sn_Ga(+2). Brackets mark a point that the curve leaves out, as one charge's electrons are changing their state there or before it, and a dash one that wasn't obtained.", "points": ["-1.50 | -4.22 | 2.596 | –", "-1.11 | -3.11 | 1.403 | –", "-0.73 | -2.06 | 0.606 | (2.382)", "-0.36 | -1.02 | 0.146 | (1.773)", "0.00 | 0.00 | 0.000 | 0.980", "0.25 | 0.70 | 0.067 | 0.554", "0.50 | 1.41 | 0.265 | 0.247", "0.75 | 2.11 | 0.587 | 0.062", "1.00 | 2.81 | 1.027 | 0.000", "1.38 | 3.87 | 1.895 | 0.142", "1.77 | 4.98 | 3.046 | 0.605", "2.17 | 6.09 | 4.386 | 1.409", "2.57 | 7.23 | (5.852) | 2.615"]}, "host_crystal": {"primitive_cell_Å": ["0.0000 3.0398 0.0000", "-1.3888 0.0000 5.6410", "6.1283 -1.5199 0.0022"], "supercell_matrix": [[-2, -2, -1], [-4, 1, 0], [1, -1, -2]], "nearest_image_Å": 12.6, "means_over_directions_in_r²SCAN": {"optical_permittivity": 3.78, "static_permittivity": 11.0, "mean_longitudinal_optical_phonon_meV": 80}, "masses_of_one_band_and_valley_in_HSE06": {"electron": {"density_of_states": 0.27, "harmonic_mean": 0.27}, "hole": {"density_of_states": 3.7, "harmonic_mean": 3.6}}}, "notes_on_the_results": {"notes_with_values_in_HSE06_unless_they_name_another_method": ["C_O–Sn_Ga(+3) is never the lowest charge (a negative U), by at least 0.37 eV: +5 and +1 are equal at 2.00 eV from the valence band's edge, though their lowest states and its own aren't all on one kind of site.", "C_O–Sn_Ga(+2) is never the lowest charge (a negative U), by at least 0.57 eV: +5 and +1 are equal at 2.00 eV from the valence band's edge, though their lowest states and its own aren't all on one kind of site.", "In the search for starts this pair at +3 and +2 lay above its separated parts at every Fermi level, so there it isn't bound, and would last only while they can't move."]}, "run_times": ["HSE06 relaxation and search for lower electronic states in our DFT code, 3 runs (170 atoms): 24 to 30 s each on one H100.", "HSE06 in our DFT code: both charges' relaxations, the points of both curves, and the searches for lower electronic states (170 atoms): 189 s on one H100.", "HSE06 relaxation of the perfect supercell, and band edges in the primitive cell, in our DFT code (170 atoms): 19 s on one H200.", "HSE06 electron–phonon couplings with the band edges in our DFT code (170 atoms): 166 s on one H100.", "DD-r²SCAN in our DFT code: both charges' relaxations, the points of both curves, and the searches for lower electronic states (170 atoms): 327 s on one H100.", "DD-r²SCAN relaxation of the perfect supercell, and band edges in the primitive cell, in our DFT code (170 atoms): 17 s on one H200.", "HISS in our DFT code: both charges' relaxations, the points of both curves, and the searches for lower electronic states (170 atoms): 262 s on one H100.", "HISS relaxation of the perfect supercell, and band edges in the primitive cell, in our DFT code (170 atoms): 51 s on one H200.", "r²SCAN in our DFT code: both charges' relaxations, the points of both curves, and the searches for lower electronic states (170 atoms): 1,145 s on 32 vCPUs (AMD EPYC 9755).", "r²SCAN relaxation of the perfect supercell, and band edges in the primitive cell, in our DFT code (170 atoms): 20 s on 32 vCPUs (AMD EPYC)."]}